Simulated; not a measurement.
{"formula": "Li3TaO4", "space_group": "C2/c", "property": "band gap under pressure", "method": {"name": "r²SCAN, from cells of slightly less and more volume with the shape and atoms relaxed, at 0 K", "program": "dft", "known_error": "In our tests of r²SCAN on nine mostly stiff crystals without moments, the gap's dE/d ln V was on average 1.0 eV from the measured one and its dE/dP 7 meV per GPa, though a soft crystal's error per GPa can be many times that."}, "notes": ["The slopes leave out spin–orbit coupling, which can change them.", "The remaining notes are on the crystal's structure and ground state.", "In a wide-gap oxide of Ti, V, Nb, Ta, Mo or W, the gap in r²SCAN is typically 0 to 15% below the measured edge of absorption, by our tests."], "caution": "Some of these results are doubtful; see the notes after them.", "structure": {"cell": {"a": 8.481, "b": 8.495, "c": 9.28, "beta": 117.08}, "sites": [["Li", "8f", 0.0411, 0.1021, 0.1251], ["Li", "8f", 0.1809, 0.3767, 0.3636], ["Li", "8f", 0.1868, 0.1186, 0.8863], ["Ta", "8f", 0.0796, 0.3583, 0.6248], ["O", "8f", 0.0578, 0.3905, 0.1126], ["O", "8f", 0.0605, 0.1373, 0.6178], ["O", "8f", 0.1657, 0.3761, 0.8625], ["O", "8f", 0.1956, 0.1249, 0.3678]], "relaxed_in": "r²SCAN", "starting_structure": "a measured one from the Crystallography Open Database"}, "values": {"gap_slope_with_pressure_meV_per_GPa": -5.6, "gap_slope_with_log_volume_eV": 0.57, "least_direct_gap_slope_with_log_volume_eV": 0.59, "hydrostatic_bulk_modulus_GPa": 101}, "ground_state": {"method": "r²SCAN", "program": "dft", "energy_above_hull_meV_per_atom": 0, "band_gap_eV": 5.15, "band_gap_with_spin_orbit_eV": 5.1, "magnetic_order": "none"}, "notes_on_the_results": {"notes": ["With 2% less and more volume (steps of 0.02 in ln V), and the shape and atoms relaxed, the pressure changes by +2.11 and −1.93 GPa, which is a bulk modulus of 101 GPa. Each 1% of volume changes a by 0.37%, b by 0.37% and c by 0.25%, and the angles too.", "The r²SCAN gap changes by −13 meV when squeezed and by +10 meV when stretched, so dE/d ln V is 0.57 eV and dE/dP is −5.6 meV per GPa.", "The least direct gap changes by −14 meV when squeezed and by +9 meV when stretched, so its dE/d ln V is 0.59 eV and its dE/dP is −5.9 meV per GPa.", "A slope of under 1 eV in the volume is within the method's error, so even its sign is unsure."]}, "run_times": {"this_property": ["r²SCAN relaxation in a fixed cell, 7 runs (32 atoms, 144 k-points): from 45 s (2 steps) to 2.6 min (9 steps) on 16 vCPUs, summing to 11 min.", "r²SCAN single point with band energies, 3 runs (32 atoms, 32 k-points, bands at 44 k-points): 14 to 16 s each on 16 vCPUs (AMD EPYC), summing to 44 s.", "Together these used 3.1 vCPU-hours."]}}